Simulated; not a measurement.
{"formula": "Cd4ZnS5", "space_group": "R3m", "property": "point defect", "of": {"defect": "interstitial H"}, "method": {"name": "DD-RSH-CAM supercell at one k-point, with the atoms held where r²SCAN left them after a search in PBEsol, and corrected for its size", "program": "VASP 6.6.1, with our DFT code for the band gap and the permittivities, and pydefect 0.10.1 for the correction", "known_error": "Hydrogen's levels were 0.13 eV from measured ones on average in eight semiconductors."}, "notes": ["Charges from +1 to −1 were calculated, in a supercell of 70 atoms whose images lie 10.8 Å apart. There, at one mean-value k-point, away from Γ, VASP relaxed eleven defect structures with PBEsol, and then, with r²SCAN, the best at each charge that the defect held. A relaxation stops, often at its first step in the second functional, once it is predicted to gain under 4 meV more in the first or 8 meV in the second, and that gain is counted. One that runs out of steps may have up to 50 meV left. The size correction (after Kumagai and Oba) uses a static permittivity of 8.9 to 9.4 by axis.", "Only its likeliest places were calculated, so a lower one may have been missed. Only the nearest neighbours are listed, so longer bonds may be left out.", "The remaining notes are on the crystal's structure and ground state.", "The gap in r²SCAN is typically 20 to 30% too narrow, by our tests."], "values": {"host_band_gap_eV": 2.77, "stable_charges": [1, -1], "transition_levels": [{"charges": "+1/-1", "above_valence_band_eV": 2.42, "below_conduction_band_eV": 0.36}]}, "structure": {"cell": {"a": 4.078, "c": 50.371}, "sites": [["Cd", "3a", 0, 0, 0], ["Cd", "3a", 0, 0, 0.1963], ["Cd", "3a", 0, 0, 0.4019], ["Cd", "3a", 0, 0, 0.5981], ["Zn", "3a", 0, 0, 0.7988], ["S", "3a", 0, 0, 0.0503], ["S", "3a", 0, 0, 0.2465], ["S", "3a", 0, 0, 0.4524], ["S", "3a", 0, 0, 0.6484], ["S", "3a", 0, 0, 0.8449]], "relaxed_in": "r²SCAN", "starting_structure": "a calculated one from the Alexandria database"}, "ground_state": {"method": "r²SCAN", "program": "our DFT code", "energy_above_hull_meV_per_atom": 24, "magnetic_order": "none"}, "notes_on_the_results": {"notes": ["VASP then ran DD-RSH-CAM on three of the defect's structures and on the perfect cell, with the atoms held. Those are the states that were stable in r²SCAN or might become so, and the hybrid hasn't tested any other charge. The valence-band top is the perfect cell's highest level, moved by r²SCAN's step from its k-point to the true top, and the gap of 2.8 eV is DD-RSH-CAM's by our DFT code. DD-RSH-CAM's share of exact exchange falls from 100% at short range to 18% at long range, which is the inverse of the crystal's electronic permittivity, and is half way between at 0.4 Å.", "As the Fermi level rises through the gap, the defect's charge goes from +1 to −1. (+1/−1) lies 2.42 eV above the valence-band top and 0.36 eV below the conduction-band bottom. It takes more than one electron at once (negative U), and there the charge 0 lies 0.33 eV higher by a hydrogen-like estimate.", "Counting from the valence-band top, the study from r²SCAN's energies, in HSE06's gap of 2.2 eV, has (+1/−1) at 1.80 eV. That puts (+1/−1) 0.40 eV below HSE06's conduction-band bottom.", "At a charge of +1, it has 1 S at 1.35 Å. At a charge of −1, it has 1 Zn at 1.66 Å."]}, "run_times": {"this_property": ["Our DFT code, r²SCAN DFPT permittivity and Born charges with their ground state (10 atoms, 100 k-points, further k-points of its own for the field's response): 34 s on 16 vCPUs (AMD EPYC).", "Our DFT code, RPA@r²SCAN dielectric matrix at one q-point with its ground state (10 atoms, 4 k-points, 1,009 empty bands, 150 eV screening cutoff): 35 s on 16 vCPUs (Intel Xeon).", "Our DFT code, DD-RSH-CAM single point (10 atoms, 49 k-points): 52 s on 16 vCPUs (AMD EPYC).", "Our DFT code, r²SCAN single point (10 atoms, 49 k-points): 5 s on 4 vCPUs (AMD EPYC 9R45).", "Our DFT code, HSE06 single point (10 atoms, 49 k-points): 45 s on 16 vCPUs (AMD EPYC).", "Our DFT code, r²SCAN single point with band energies (10 atoms, 100 k-points, bands at 4 k-points): 14 s on 4 vCPUs (Intel Xeon 6975P-C).", "Our DFT code, r²SCAN DFPT Γ-point phonons, permittivity and Born charges with their ground state (10 atoms, 100 k-points, further k-points of its own for the field's response): 55 s on 16 vCPUs (AMD EPYC).", "pydefect, finite-size charge corrections, 13 runs: 2 to 3 s each on 4 vCPUs, summing to 27 s.", "Its runs, timed or not, include those on the perfect crystal, and the semilocal search for the defect's structures."]}}